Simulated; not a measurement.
{"formula": "Ba2SnO4", "space_group": "I4/mmm", "property": "lattice thermal conductivity", "of": {"temperature_K": 600}, "method": {"name": "the phonons' Boltzmann equation with three-phonon, four-phonon and isotope scattering, and wave-like tunnelling between branches, on forces from r²SCAN", "program": "The DFT code, phono3py 4.13 and FourPhonon 1.3, with our own scripts for the force constants", "known_error": "In our test of r²SCAN near 300 K on 7 crystals with such strongly damped phonons, it was typically a factor of 1.4 from the measured value, and mostly too low."}, "notes": ["The conductivity is a mean over directions, for the perfect lattice as it is at 0 K, whether or not that survives to this temperature.", "The force constants were fitted to the forces in 98 randomly displaced supercells, with Born charges found by perturbation theory with r²SCAN.", "The strongest bonds set the cubic forces' share, which says little of a loosely held atom.", "The carriers' medians are weighted by the heat that each mode carries, and that of the free path needn't be the product of the other two. These medians follow whichever modes still carry the heat, so more scattering can raise them.", "Branches are counted from the lowest at each wavevector.", "The phonons' mesh has 1,690 wavevectors, and a listed mode's share of the heat is that of all its equivalent wavevectors together. The modes nearest Γ also stand for the longer waves that the mesh misses, so their shares, and those of the lowest frequencies, depend on the mesh.", "Tunnelling between branches is in the conductivity, and is left out of the shares of the heat and of the medians. Tunnelling isn't calculated again for any figure in grains, with one isotope or without four-phonon scattering.", "The grains' walls are taken to scatter every phonon.", "Wavevectors q are in the reciprocal axes of the conventional cell.", "The values leave out spin–orbit coupling.", "The remaining notes are on the crystal's structure and ground state.", "The gap in r²SCAN is typically 20 to 30% too narrow, by our tests."], "caution": "Some of these results are doubtful; see the notes after them.", "values": {"conductivity_W_per_m_K": 3.0, "conductivity_by_axis_W_per_m_K": {"a": 3.3, "b": 3.3, "c": 2.5}, "isotopically_pure_conductivity_W_per_m_K": 3.0, "conductivity_in_100_nm_grains_W_per_m_K": 2.3, "lattice_thermal_diffusivity_mm2_per_s": 1.2, "isochoric_heat_capacity_MJ_per_m3_K": 2.41, "heat_carriers": {"median_free_path_nm": 18, "median_speed_km_per_s": 2.7, "median_lifetime_ps": 5.8, "percent_of_heat_capacity_that_carries_half_the_heat": 0.88}, "frequency_below_which_heat_is_carried_cm-1": {"50%": 55, "90%": 291}, "percent_of_heat_by_frequency_cm-1": {"0 to 50": 44, "50 to 100": 26, "100 to 150": 9, "150 to 200": 6, "200 to 250": 3, "250 to 300": 3, "300 to 350": 3, "350 to 400": 1, "over 400": 4}, "percent_of_heat_by_branch": {"1": 23, "2": 21, "3": 24, "4": 2, "5": 6, "6": 1, "7 to 21": 24}, "modes_that_carry_the_most_heat": [{"branch": 3, "at": "q = (1/13, 0, 1/5)", "equivalent_wavevectors": 8, "frequency_cm-1": 41, "speed_km_per_s": 5.0, "lifetime_ps": 21, "percent_of_heat": 5.4}, {"branch": 3, "at": "q = (1/13, 0, 0)", "equivalent_wavevectors": 4, "frequency_cm-1": 33, "speed_km_per_s": 5.2, "lifetime_ps": 27, "percent_of_heat": 4.7}, {"branch": 1, "at": "q = (1/13, 0, 1/5)", "equivalent_wavevectors": 8, "frequency_cm-1": 23, "speed_km_per_s": 2.9, "lifetime_ps": 36, "percent_of_heat": 2.9}, {"branch": 2, "at": "q = (1/13, 0, 0)", "equivalent_wavevectors": 4, "frequency_cm-1": 19, "speed_km_per_s": 3.0, "lifetime_ps": 45, "percent_of_heat": 2.7}, {"branch": 1, "at": "q = (1/13, 0, 0)", "equivalent_wavevectors": 4, "frequency_cm-1": 16, "speed_km_per_s": 2.6, "lifetime_ps": 51, "percent_of_heat": 2.3}, {"branch": 3, "at": "q = (1/13, 1/13, 1/5)", "equivalent_wavevectors": 8, "frequency_cm-1": 51, "speed_km_per_s": 4.8, "lifetime_ps": 9.5, "percent_of_heat": 2.0}, {"branch": 2, "at": "q = (0, 0, 1/5)", "equivalent_wavevectors": 2, "frequency_cm-1": 13, "speed_km_per_s": 2.6, "lifetime_ps": 120, "percent_of_heat": 1.9}, {"branch": 1, "at": "q = (0, 0, 1/5)", "equivalent_wavevectors": 2, "frequency_cm-1": 13, "speed_km_per_s": 2.6, "lifetime_ps": 120, "percent_of_heat": 1.9}], "heat_capacity_weighted_anharmonic_linewidth_percent_of_frequency": 5.4, "cubic_forces_at_classical_thermal_displacements_percent_of_harmonic": 23, "four_phonon_percent_of_heat_carrying_phonons_scattering": 15, "tunnelling_percent_of_conductivity": 11}, "structure": {"cell": {"a": 4.159, "c": 13.311}, "sites": [["Ba", "4e", 0, 0, 0.3538], ["Sn", "2a", 0, 0, 0], ["O", "4c", 0, 0.5, 0], ["O", "4e", 0, 0, 0.1552]], "relaxed_in": "r²SCAN", "starting_structure": "a measured one from the Crystallography Open Database"}, "ground_state": {"method": "r²SCAN", "program": "dft", "energy_above_hull_meV_per_atom": 0, "magnetic_order": "none"}, "notes_on_the_results": {"notes": ["The conductivity would be 17% higher without four-phonon scattering, and 1% lower in the relaxation-time approximation.", "Our own correction for the longest sound waves, which phono3py's mesh samples poorly, gives 11% of the conductivity.", "At 600 K its phonons are strongly damped. Heat then also shifts their frequencies, which is left out, and can change the value by a third or more.", "A separate calculation of its harmonic spectrum, by frozen waves, found no imaginary mode at its own wavevectors."]}, "run_times": {"this_property": ["Drawing of randomly displaced supercells: 1 s on 4 vCPUs (AMD EPYC).", "r²SCAN single point, 102 runs: from 5 s (21 atoms, 9 k-points) to 47 s (35 atoms, 12 k-points) on 4 vCPUs, summing to 31 min.", "r²SCAN DFPT permittivity and Born charges with their ground state (7 atoms, 72 k-points, 72-point k-mesh for the field's response in a reduced basis): 2.1 min on 4 vCPUs (AMD EPYC).", "phono3py and FourPhonon, phonon Boltzmann transport with three-phonon scattering and randomly sampled four-phonon processes, after a fit of force constants to given forces (7 atoms, 1,690 three-phonon q-points): 4.3 min on 16 vCPUs (AMD EPYC).", "Together these used 3.4 vCPU-hours."]}}